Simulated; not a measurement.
{"formula": "SrCd2Sb2", "space_group": "P-3m1", "property": "infrared spectrum", "method": {"name": "r²SCAN+rVV10, from the harmonic vibrations at Γ and the Born charges, with the response to a field in r²SCAN", "program": "dft", "known_error": "In our tests of r²SCAN on 200 measured infrared and Raman lines of 41 crystals, half of the frequencies were within 1.6% and nine in ten within 7%, soft ones worst, but no intensity was compared with a measurement."}, "notes": ["By symmetry, the optical modes are 2A1g + 2Eg, seen in Raman spectra alone; and 2A2u + 2Eu, seen in infrared spectra alone.", "Only a few kinds of bond are examined in naming a mode's motion, so it may also stretch others.", "The lines are at their harmonic, transverse frequencies. Stability away from Γ wasn't calculated. Intensities are areas, averaged over directions and for a mole of the formula as it's written. A relative one has the largest as 100, and is null where symmetry forbids the line. Brackets give the direction of the field that is absorbed. Only the main shares of the kinetic energy are given.", "The remaining notes are on the crystal's structure and ground state.", "The ground state's two gaps alone don't show whether spin–orbit coupling has inverted the bands.", "With spin–orbit coupling a gap in r²SCAN+rVV10 is usually too narrow, unless the bands are inverted, so it needn't be nearer the real one than the gap without."], "caution": "Some of these results are doubtful; see the notes after them.", "structure": {"cell": {"a": 4.723, "c": 7.816}, "sites": [["Sr", "1a", 0, 0, 0], ["Cd", "2d", "1/3", "2/3", 0.3691], ["Sb", "2d", "1/3", "2/3", 0.7496]], "relaxed_in": "r²SCAN+rVV10", "starting_structure": "a measured one from the Crystallography Open Database"}, "values": {"infrared_active_lines": 4, "strongest_line_cm-1": 136, "its_intensity_km_per_mol": 687, "total_intensity_km_per_mol": 1059, "highest_polar_longitudinal_frequency_cm-1": 164, "lines": [{"frequency_cm-1": 46, "symmetry": "Eg", "relative_intensity": null, "raman_active": true, "kinetic_energy": "Cd 54%, Sb 46%"}, {"frequency_cm-1": 83, "symmetry": "A1g", "relative_intensity": null, "raman_active": true, "kinetic_energy": "Cd 91%"}, {"frequency_cm-1": 94, "symmetry": "Eu (⊥ c)", "relative_intensity": 0, "raman_active": false, "kinetic_energy": "Sr 71%, Cd 29%"}, {"frequency_cm-1": 114, "symmetry": "A2u (∥ c)", "relative_intensity": 53, "raman_active": false, "kinetic_energy": "Sb 52%, Sr 31%, Cd 16%", "motion": "stretches Cd–Sb"}, {"frequency_cm-1": 128, "symmetry": "A1g", "relative_intensity": null, "raman_active": true, "kinetic_energy": "Sb 91%", "motion": "stretches Cd–Sb"}, {"frequency_cm-1": 130, "symmetry": "A2u (∥ c)", "relative_intensity": 0, "raman_active": false, "kinetic_energy": "Sr 53%, Cd 43%"}, {"frequency_cm-1": 136, "symmetry": "Eu (⊥ c)", "relative_intensity": 100, "raman_active": false, "kinetic_energy": "Sb 56%, Cd 31%", "motion": "stretches Cd–Sb"}, {"frequency_cm-1": 140, "symmetry": "Eg", "relative_intensity": null, "raman_active": true, "kinetic_energy": "Sb 54%, Cd 46%", "motion": "stretches Cd–Sb"}]}, "ground_state": {"method": "r²SCAN+rVV10", "program": "dft", "energy_above_hull_meV_per_atom": 0, "magnetic_order": "none"}, "notes_on_the_results": {"notes": ["The Born charges, as means over directions and each element's atoms, are 2.74 for Sr, 2.08 for Cd and −3.45 for Sb. A line's dipole needn't follow from the mean Born charges, since their principal values run from 2.39 to 3.43 for Sr.", "Spin–orbit coupling more than halves the gap in r²SCAN+rVV10, so these values, which leave it out, may be far off.", "The remaining notes are on the crystal's structure and ground state.", "In r²SCAN+rVV10, a gap as narrow as this crystal's is often half the real one, or less."]}, "run_times": {"this_property": ["r²SCAN+rVV10 finite-difference Γ-point phonons with their ground state (5 atoms, 288 k-points): 26 s on 16 vCPUs (AMD EPYC).", "r²SCAN DFPT permittivity and Born charges with their ground state (5 atoms, 288 k-points, 1,125-point k-mesh for the density and further k-points of its own for the field's response): 60 s on 16 vCPUs (AMD EPYC).", "Together these used 23 vCPU-minutes."]}}